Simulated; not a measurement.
{"formula": "Ce4CmO10", "space_group": "I4/mmm", "property": "refractive index and optical absorption", "method": {"name": "r²SCAN by independent particles, moved to HSE06's gap, without excitons, local fields, phonons or spin–orbit coupling", "program": "dft", "known_error": "We have no test on magnets, and in our tests on 54 other crystals with direct gaps over 1.2 eV, it missed the refractive index measured below the gap by 3% on average."}, "notes": ["The onsets share the error of HSE06's gap. We have no test on such magnets, and in our tests on four magnetic dioxides of actinides HSE06 missed the measured gap by 0.3 eV on average.", "The remaining notes are on the crystal's structure and ground state.", "Nearly all the compounds of Cm from which the hull is built are copies of like elements' compounds, so a missing competing phase is likelier than usual.", "r²SCAN can choose the wrong magnetic order, or give one to a crystal that really has none."], "caution": "Some of these results are doubtful; see the notes after them.", "structure": {"cell": {"a": 3.839, "c": 27.132}, "sites": [["Ce", "4e", 0, 0, 0.1999], ["Ce", "4e", 0, 0, 0.4005], ["Cm", "2a", 0, 0, 0], ["O", "4d", 0, 0.5, 0.25], ["O", "8g", 0, 0.5, 0.0496], ["O", "8g", 0, 0.5, 0.1497]], "relaxed_in": "r²SCAN", "starting_structure": "a guess, made by putting other elements into another crystal's structure, with its cell estimated from like compounds, by learned potentials and a fit to DFT's volumes"}, "values": {"refractive_index_at_long_wavelengths": 2.49, "electronic_permittivity": 6.21, "refractive_index_at_589_nm": 2.78, "birefringence_at_long_wavelengths": 0.01, "birefringence_at_589_nm": 0.006, "abbe_number": null, "onset_of_direct_absorption_at_1_per_μm_eV": 2.09, "onset_above_band_gap_eV": 0.72, "onset_of_direct_absorption_at_10_per_μm_eV": 3.11, "direct_absorption_at_589_nm_per_μm": 1.2, "efficiency_of_an_ideal_solar_cell_0.5_μm_thick_by_direct_absorption_percent": 13.1}, "ground_state": {"method": "r²SCAN", "program": "dft", "energy_above_hull_meV_per_atom": 3, "magnetic_order": "antiferromagnetic"}, "notes_on_the_results": {"notes": ["Every transition is moved up by 0.99 eV, which makes the least direct gap 1.47 eV, as in HSE06. The band gap in HSE06 is 1.37 eV, and without phonons nothing is absorbed between the two.", "The transition across r²SCAN's least direct gap is forbidden or nearly so: its Kane energy 2|p|²/m is under 0.01 eV. No transition at that point up to 3.0 eV higher has a mean Kane energy of 1 eV.", "Direct absorption that is under 1 per μm, but can still matter in a thick piece, begins at the least direct gap of 1.47 eV.", "The polarisations' onsets lie close together: their spread, from where one reaches 1 per μm to where all do, is 0.03 eV.", "Up to 8 eV, the mean ε₂, smoothed by 0.1 eV, has peaks of 0.72 at 2.3 eV and 9.9 at 3.8 eV.", "Light of 589 nm lies above the direct gap, so the index there is the real part of a complex one, which we haven't tested and which can change fast with the wavelength. The mean index rises by 0.0902 from 656 to 486 nm, for an Abbe number of 19.7, which doesn't count, since the crystal absorbs at or near those wavelengths.", "Sunlight (AM1.5G) offers 34.0 mA/cm² above the band gap of 1.37 eV, of which a film 500 nm thick on a mirror, with no reflection at its front, absorbs 13.6 by direct transitions. With only the radiative loss of a perfect absorber with that gap, a film's efficiency would be 13.1%. That is as uncertain as the absorption near the edge.", "The shift exceeds the gap that it corrects, so the strength of the absorption near the edge is uncertain. Where that absorption is strong, the index is uncertain too, even at long wavelengths. In a magnet one shift for all transitions is crude, and those within an ion's own shell, which colour many such crystals, are missing. If p, d or f levels of Cm form a band edge, spin–orbit coupling mixes them, which can brighten a weak or forbidden transition, though not one that parity forbids. r²SCAN misplaces the f levels of Ce and Cm, so the transitions from or to them are unreliable.", "The remaining notes are on the crystal's structure and ground state.", "In r²SCAN, a gap as narrow as this crystal's is often half the real one, or less."]}, "run_times": {"this_property": ["HSE06 single point with band energies (30 atoms, 20 k-points, bands at 6 k-points, spin-polarised): 18 min on 16 vCPUs (Intel Xeon).", "r²SCAN single point with independent-particle optics, 2 runs (30 atoms, 256 k-points, spin-polarised): 6.4 min (1 k-point for the optics, 155 empty bands) and 43 min (207 empty bands, k·p interpolation between the k-points) on 16 vCPUs.", "Together these used 18 vCPU-hours."]}}